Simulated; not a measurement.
{"formula": "YFe4Al", "space_group": "F-43m", "property": "electric field gradients and quadrupole couplings", "method": {"name": "r²SCAN", "program": "dft", "known_error": "In our tests on 74 crystals, none a known magnet or with a U, 83 quadrupole couplings lay typically 10% from the measured ones, but small ones can be far off, and in four salts with nearly degenerate d orbitals Fe's Mössbauer splittings were mostly 1.6 to 3 times too large."}, "notes": ["The gradients are for atoms at rest. Vzz is the tensor's principal value of largest size.", "The gradients are those of the magnetic state, whose order, uneven filling of the orbitals or slight distortion can give a site a gradient or an asymmetry that the structure's symmetry forbids. Where it makes a site's atoms differ, the largest is given.", "The remaining notes are on the crystal's structure and ground state.", "r²SCAN puts the magnetic metals Cr, Fe and Co too low in energy beside many of their compounds, so one that has been made can seem unstable, most of all where that element is among its competing phases.", "r²SCAN can give a metal moments that are too large, or that the real one lacks, and can choose the wrong order."], "structure": {"cell": {"a": 7.114}, "sites": [["Y", "4a", 0, 0, 0], ["Fe", "16e", 0.6248, 0.6248, 0.6248], ["Al", "4c", 0.25, 0.25, 0.25]], "relaxed_in": "r²SCAN", "starting_structure": "a calculated one from the Alexandria database"}, "values": {"sites": {"Y": {"Vzz_1e21_V_per_m2": 0.0}, "Fe": {"Vzz_1e21_V_per_m2": -7.99, "asymmetry": 0.0, "Vzz_axis": "along ⟨111⟩"}, "Al": {"Vzz_1e21_V_per_m2": 0.0}}}, "ground_state": {"method": "r²SCAN", "program": "dft", "energy_above_hull_meV_per_atom": 137, "magnetic_order": "ferromagnetic"}, "notes_on_the_results": {"notes": ["Among the atoms of Fe, Vzz lies along 4 different directions.", "By Löwdin's projections, Fe's d orbitals hold 6.75 electrons, and dxy + dx²−y² − (dxz + dyz)/2 − dz² is −0.09, with z along the axis of Vzz. These counts move charge from anions to cations, so they compare only between sites with like neighbours, and to about 0.03 electron. A positive imbalance makes Vzz more positive, but uneven p orbitals, which aren't counted, often outweigh it."]}, "run_times": {"this_property": ["r²SCAN single point with electric field gradients, 2 runs (6 atoms, spin-polarised): 45 s (16×16×16 k-mesh) and 45 s (13×13×13 k-mesh) on 4 vCPUs (AMD EPYC).", "r²SCAN single point (6 atoms, 1,024 k-points, spin-polarised): 26 s on 4 vCPUs (AMD EPYC).", "Together these used 7.7 vCPU-minutes."]}}